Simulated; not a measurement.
{"formula": "C12H17ClN2OS", "space_group": "P-1", "property": "spin–orbit splittings at the band edges", "method": {"name": "r²SCAN with spin–orbit coupling", "program": "dft", "known_error": "In our tests on 11 semiconductors with no atom heavier than tellurium, r²SCAN's split-off energies were typically 5% under the measured ones (in Carrier and Wei, arXiv:cond-mat/0403409), while its gaps are usually too narrow, and its spin splittings have had only one test against measurement (Sakano et al., arXiv:1205.3005)."}, "notes": ["The bands, and so the gap, were made self-consistent with spin–orbit coupling, with no atom moved.", "The crystal has an inversion, which with time reversal keeps every level twofold, so no band's spins are split.", "Coordinates of k are in the reciprocal axes of the conventional cell.", "The remaining notes are on the crystal's structure and ground state.", "In a crystal of molecules, the gap in r²SCAN+rVV10 was typically 35 to 45% narrower than by G₀W₀ in our tests."], "structure": {"cell": {"a": 6.782, "b": 7.869, "c": 12.895, "alpha": 73.83, "beta": 85.57, "gamma": 71.75}, "sites": [["C", "2i", 0.1004, 0.2373, 0.4629], ["C", "2i", 0.0936, 0.4654, 0.7105], ["C", "2i", 0.2315, 0.9579, 0.7497], ["C", "2i", 0.2789, 0.3072, 0.4117], ["C", "2i", 0.2512, 0.0944, 0.0485], ["C", "2i", 0.2444, 0.0047, 0.8534], ["C", "2i", 0.2424, 0.1828, 0.8544], ["C", "2i", 0.2464, 0.229, 0.9514], ["C", "2i", 0.2548, 0.8723, 0.9515], ["C", "2i", 0.2587, 0.9159, 0.0484], ["C", "2i", 0.2724, 0.348, 0.2898], ["C", "2i", 0.2555, 0.4167, 0.9512], ["H", "2i", 0.0846, 0.2336, 0.5481], ["H", "2i", 0.1199, 0.6155, 0.1887], ["H", "2i", 0.1204, 0.099, 0.454], ["H", "2i", 0.0795, 0.0345, 0.7108], ["H", "2i", 0.1167, 0.5277, 0.9145], ["H", "2i", 0.278, 0.4319, 0.4337], ["H", "2i", 0.2569, 0.1261, 0.1246], ["H", "2i", 0.2581, 0.7332, 0.9534], ["H", "2i", 0.282, 0.8184, 0.2065], ["H", "2i", 0.2708, 0.2244, 0.2669], ["H", "2i", 0.2498, 0.8104, 0.7646], ["H", "2i", 0.2709, 0.4236, 0.0335], ["H", "2i", 0.3501, -0.0075, 0.6927], ["H", "2i", 0.4074, 0.3881, 0.2536], ["H", "2i", 0.4236, 0.1995, 0.4434], ["H", "2i", 0.3894, 0.445, 0.9051], ["H", "2i", 0.3822, 0.2842, 0.708], ["O", "2i", 0.2722, 0.778, 0.1407], ["N", "2i", 0.0912, 0.5046, 0.2443], ["N", "2i", 0.2502, 0.315, 0.7537], ["S", "2i", 0.155, 0.6154, 0.5954], ["Cl", "2i", 0.3225, 0.8348, 0.3544]], "relaxed_in": "r²SCAN+rVV10", "starting_structure": "a measured one from the Crystallography Open Database"}, "values": {"r²SCAN_gap_without_the_coupling_eV": 3.67, "r²SCAN_gap_with_the_coupling_eV": 3.67, "valence_top_at": "near k = (−0.25, 0.33, 0.25)", "conduction_bottom_at": "zone-boundary point k = (0, 0.5, 0)", "valence_spin_splitting_meV": 0, "valence_spin_splitting_coefficient_α_eV_Å": 0, "conduction_spin_splitting_meV": 0, "conduction_spin_splitting_coefficient_α_eV_Å": 0}, "ground_state": {"method": "r²SCAN+rVV10", "program": "dft", "energy_above_hull_meV_per_atom": 142, "magnetic_order": "none"}, "notes_on_the_results": {"notes": ["Without the coupling, neither edge is a threefold level that lies clear of the other bands, so no split-off energy is given."]}, "run_times": {"this_property": ["r²SCAN single point, 2 runs (68 atoms): 12 s (18 k-points) and 17 s (90 k-points) on 16 vCPUs.", "r²SCAN single point with band energies, 2 runs (68 atoms, 18 k-points): 24 s (bands at 38 k-points) and 42 s (bands at 95 k-points) on 16 vCPUs (Intel Xeon).", "r²SCAN+SOC single point with band energies (68 atoms, 18 k-points, with a search for the band edges over many further k-points): 39 s on 16 vCPUs (Intel Xeon).", "Together these used 36 vCPU-minutes."]}}